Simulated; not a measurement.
{"formula": "LiBaF3", "space_group": "Pm-3m", "property": "lattice thermal conductivity", "of": {"temperature_K": 600}, "method": {"name": "the phonons' Boltzmann equation with three-phonon, four-phonon and isotope scattering, and wave-like tunnelling between branches, on forces from r²SCAN", "program": "The DFT code, phono3py 4.13 and FourPhonon 1.3, with our own scripts for the force constants", "known_error": "In our tests near 300 K, some in PBEsol, crystals that were too anharmonic for this method or had imaginary modes came out at 0.3 to 4 times the measured value."}, "notes": ["The crystal is taken as perfectly ordered, and any mixing of its elements on one kind of site, as in a solid solution, would usually lower the conductivity, and greatly if their masses differ widely.", "Wavevectors q are in the reciprocal axes of the conventional cell.", "The remaining notes are on the crystal's structure and ground state.", "The gap of a halide in r²SCAN is typically 25 to 35% too narrow, by our tests."], "caution": "Some of these results are doubtful; see the notes after them.", "values": {"conductivity_W_per_m_K": null}, "structure": {"cell": {"a": 3.982}, "sites": [["Li", "1a", 0, 0, 0], ["Ba", "1b", 0.5, 0.5, 0.5], ["F", "3d", 0.5, 0, 0]], "relaxed_in": "r²SCAN", "starting_structure": "a calculated one from the Materials Project"}, "ground_state": {"method": "r²SCAN", "program": "dft", "energy_above_hull_meV_per_atom": 0, "magnetic_order": "none"}, "notes_on_the_results": {"notes": ["The conductivity isn't settled, since at 600 K the calculated widths of its phonons are on average 12.3% of their frequencies, and we trust this perturbation theory only up to 8%. Without four-phonon scattering, whose calculated rates are unsure once they are so high, the mean width would be 7.6%. The fitted force constants give no imaginary phonon.", "The solution itself came to 1.71 W/(m K), as a mean over directions. That and the figures below may be far off, and count as no values. In our tests, crystals that were too anharmonic mostly came out at 0.4 to 0.9 times their measured conductivities, but CuI at 4 times. The force constants were fitted to the forces in 74 randomly displaced supercells, with Born charges found by perturbation theory with r²SCAN.", "The heat capacity is 3.17 MJ/(m³ K). In displacements as large as classical thermal motion's, the cubic forces are 21% of the harmonic ones. The strongest bonds set that figure, which says little of a loosely held atom. Over all the modes, most of which carry little heat, the phonons' widths are on average 12.3% of their frequencies, and would be 7.6% without four-phonon scattering. Four-phonon collisions make 20% of the scattering of those that carry the heat.", "Half of the heat is carried by phonons below 82 cm⁻¹, and nine tenths below 285, in a spectrum that reaches 501. Half is carried by free paths of over 2.3 nm, in modes that hold 2.2% of the heat capacity. Half is carried by phonons that are faster than 2.5 km/s, and half by those that live longer than 1.0 ps. These medians follow whichever modes still carry the heat, so more scattering can raise them.", "By frequency, in steps of 50 cm⁻¹ from zero, the shares of the heat are 31, 27, 11, 11, 5, 9 and 3%, with 3% above 350. By branch, counted from the lowest at each wavevector, the first 6 carry 17, 20, 28, 3, 5 and 6%, and the other 9 together 20%.", "These are the 8 modes with the largest shares of the heat on this mesh of 2,197 wavevectors, each with its number of equivalent wavevectors, its frequency, speed and lifetime, and their joint share: branch 3 at q = (1/13, 0, 0), ×6, 33 cm⁻¹, 5.0 km/s, 8.4 ps, 5.5%; branch 3 at q = (1/13, 1/13, 0), ×12, 46 cm⁻¹, 4.8 km/s, 4.7 ps, 4.9%; branch 2 at q = (1/13, 0, 0), ×6, 20 cm⁻¹, 3.0 km/s, 15 ps, 3.4%; branch 1 at q = (1/13, 0, 0), ×6, 20 cm⁻¹, 3.0 km/s, 15 ps, 3.4%; branch 3 at q = (2/13, 1/13, 0), ×24, 71 cm⁻¹, 4.4 km/s, 2.1 ps, 2.8%; branch 1 at q = (1/13, 1/13, 0), ×12, 27 cm⁻¹, 2.9 km/s, 7.5 ps, 2.7%; branch 2 at q = (1/13, 1/13, 0), ×12, 28 cm⁻¹, 2.9 km/s, 7.3 ps, 2.6%; branch 3 at q = (1/13, 1/13, 1/13), ×8, 56 cm⁻¹, 4.6 km/s, 3.5 ps, 1.9%. The modes nearest Γ also stand for the longer waves that the mesh misses, so their shares, and those of the lowest frequencies, depend on the mesh. The four-phonon rates are sampled at random, so the lifetime and share of a mode that is scattered mostly that way can be far off.", "It would be 22% higher without four-phonon scattering, the same with one isotope of each element, and the same by relaxation times. Tunnelling between modes gives 25% of it, or 0.43 W/(m K), which is left out of the shares of the heat above. Our own correction for the longest sound waves, which phono3py's mesh samples poorly, gives 8% of the conductivity. In grains of 100 nm, whose walls scatter every phonon, it is 1.59 W/(m K), or 93% as much. Of the heat in those grains, tunnelling aside, half is carried below 92 cm⁻¹ and nine tenths below 288, and the lowest three branches carry 62%. Tunnelling isn't calculated again for the mean values without four-phonon scattering, with one isotope of each element and in grains, but is held at 0.43 W/(m K).", "By the fitted force constants, the lowest optical mode at Γ is 139 cm⁻¹, with 66% of its kinetic energy on F and 31% on Ba; and the lowest mode of the waves that double the cell, at M, is 72 cm⁻¹, with 100% of its kinetic energy on Ba.", "At 600 K its phonons are strongly damped. Heat then also shifts their frequencies, which is left out, and can change the value by a third or more.", "A separate calculation of its harmonic spectrum, by frozen waves, found no imaginary mode at its own wavevectors."]}, "run_times": {"this_property": ["Drawing of randomly displaced supercells: 1 s on 4 vCPUs (Intel Xeon).", "r²SCAN single point, 78 runs: from 6 s (20 atoms, 2×2×2 k-mesh) to 16 s (30 atoms, 18 k-points) on 4 vCPUs (AMD EPYC), summing to 13 min.", "r²SCAN DFPT permittivity and Born charges with their ground state (5 atoms, 128 k-points, further k-points of its own for the field's response): 4 s on 4 vCPUs (AMD EPYC).", "phono3py and FourPhonon, phonon Boltzmann transport with three-phonon scattering and randomly sampled four-phonon processes, after a fit of force constants to given forces (5 atoms, 2,197 three-phonon q-points): 67 s on 16 vCPUs (AMD EPYC).", "Together these used 69 vCPU-minutes."]}}